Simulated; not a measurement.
{"material": "amorphous SiO₂/largely crystalline HfO₂ with an oxide layer of Ba, at 10.9×10¹⁴ cations/cm²", "family": "thinner and thicker dipole layers between amorphous silica and largely crystalline hafnia", "design": {"dopant": "Ba", "codopant": null, "share": 50, "cations": 12}, "added_cations_1e14_per_cm2": {"Ba": 10.88}, "method": "Learned potentials made this structure. NEP89 quenched the two films, and PET-MAD relaxed them, and then, with every mass set to 25 u, melted the middle of the stack at 5000 K, held it at 3200 K for 4.5 ps, cooled it to 1400 K in 9 ps and then to 100 K, and relaxed it. r²SCAN at 500 eV (PAW, Γ point, dipole correction) then relaxed it for up to 12 steps, towards 0.12 eV/Å. Atoms tagged 0 stayed where the potentials put them, and those tagged 2 moved as one body. The undoped stacks' and crystalline oxides' values were calculated beforehand in the DFT code, with the same PAW files. A threshold shift is the vacuum step of a blank, which is the same stack with a layer of HfO₂, less this stack's. The blank's layer has as many cations as this one. What HSE06 adds to the blank is taken from a blank with eight. No cell was tested for whether bonds still join the silica to the hafnia.", "check_against_measurements": "At this dose the method failed its check. With La, Al and Y, mean shifts from the blank were 0.37 V off, where predicting no shift gives 0.29, though the three came out in the measured order. From the stack with no layer, which wasn't the check's zero, they were 0.20 V off. The measured values were interpolated or scaled from other doses, and the other elements and quantities are unchecked at this one. No measured shift was compared for Ba.", "limits": "There is no silicon channel, gate metal or fixed charge, and the layer was put at the interface by hand. The potentials have no explicit long-range electrostatics. PET-MAD's energies favour large dipoles more than r²SCAN's do, so it probably exaggerates differences between layers. The slab's free faces can set its gap. The melt's height is fixed by an assumed volume for each oxide, which the added thickness mostly repeats.", "note": "This is one small glass. Its step scatters from glass to glass by 0.6 to 1.2 V, depending on the layer, so only the mean of many is a prediction. A state's shares are as the DFT code divides it among the atoms, and another division would give other shares.", "zero_of_the_shifts": "The blank only adds HfO₂ to HfO₂, which should shift nothing, yet its vacuum step lies 0.41 ± 0.05 V from that of the stack with no layer, for an unknown cause. So the zero of these shifts is unsure by about that much, and those from the blank were mostly more negative than the measured ones.", "threshold_shift_of_all_cells_V": {"mean": -1.905, "standard_error": 0.092, "cells": 128, "mean_from_the_stack_with_no_layer": -1.495}, "r2SCAN": {"vacuum_step_hafnia_less_silica_eV": 1.144, "slab_gap_eV": 2.409, "highest_filled_state_shares": {"O": 0.93, "Si": 0.0, "Hf": 0.04, "Ba": 0.03}, "lowest_empty_state_shares": {"O": 0.71, "Si": 0.23, "Hf": 0.0, "Ba": 0.06}, "threshold_shift_V": -2.8, "largest_force_left_eV_per_angstrom": 0.514, "dopants": {"Ba": {"effective_coordination_number": 5.54, "oxygen_bond_angstrom": 2.674, "share_of_its_oxygens_on_Si": 0.53, "share_of_its_oxygens_on_Hf": 0.49}}, "Si_O_Si_bridges": 41, "oxygens_on_one_Si": 14, "O_O_bonds": 0}, "structure_from_the_learned_potentials": {"cell_angstrom": [10.5, 10.5, 31.0], "elements": "O O O O O O O O Si O Si O O O Si O Si O O Si O Si O O Si Si Si O O O Si O O O Si O Si O O O Si O O O O O O O O Si Si Si Si O Si O O O O Si O O Si O Si O Si O O O Si Si Hf O O Hf Hf O O O O Hf O O O O O Hf O Hf O O O O Hf O O Hf O Hf O Hf O O O O O O Hf O O O O Hf Hf Hf O Hf O O Hf O O O Hf O Hf O O O Hf Hf O O Hf O Hf O O O Hf O Hf O Ba O O O O O Ba Ba Ba Ba Ba O Ba O Ba O O O Ba Ba O Ba O Ba", "tags": "001010101101101100101000000111100101010101101000101000101111001110101011212122221212212111121121211212122211222212112122112122122122112111121211111111111111111111111111", "positions_angstrom": [[5.346, 7.885, 5.371], [6.791, 5.822, 5.772], [9.704, 10.241, 12.586], [0.037, 2.566, 6.587], [7.316, 6.709, 14.233], [3.437, 4.273, 8.006], [8.783, 4.407, 14.593], [1.665, 0.792, 5.619], [3.018, 9.933, 16.145], [9.104, 1.901, 14.001], [1.586, 2.216, 6.381], [7.241, 4.737, 9.76], [0.279, 9.2, 10.429], [2.336, 8.826, 7.118], [7.227, 10.302, 9.232], [1.838, 3.379, 9.945], [7.77, 0.373, 6.22], [4.191, 5.452, 5.748], [6.552, 4.442, 13.046], [1.474, 7.513, 7.594], [6.203, 0.774, 10.006], [8.383, 5.905, 6.041], [7.542, 0.557, 7.815], [5.347, 9.317, 7.568], [9.937, 8.491, 5.831], [5.214, 8.133, 8.682], [2.143, 9.734, 5.756], [0.168, 3.921, 11.872], [4.085, 9.299, 17.275], [4.169, 8.02, 9.852], [9.99, 10.48, 11.007], [5.153, 6.782, 7.767], [8.458, 3.424, 7.907], [2.389, 8.322, 11.604], [2.932, 2.97, 8.821], [4.069, 10.36, 11.14], [5.375, 6.476, 6.17], [9.915, 2.697, 16.373], [8.534, 5.994, 7.666], [4.906, 7.979, 12.341], [9.028, 3.075, 6.409], [8.735, 5.633, 12.25], [9.806, 5.055, 9.749], [8.937, 9.77, 5.921], [0.434, 6.681, 11.467], [9.098, 7.178, 5.295], [3.725, 9.862, 5.316], [1.899, 6.135, 6.814], [8.559, 10.406, 10.194], [8.52, 4.809, 8.777], [3.934, 8.74, 11.348], [2.922, 4.879, 6.575], [5.168, 9.394, 5.939], [10.449, 7.977, 7.286], [8.737, 2.891, 15.324], [0.84, 8.941, 5.052], [6.679, 8.714, 9.409], [0.104, 1.472, 10.776], [2.146, 2.257, 12.402], [1.15, 2.696, 11.291], [6.382, 10.398, 5.506], [2.355, 1.893, 7.768], [1.18, 7.87, 10.642], [4.14, 2.224, 9.584], [8.684, 0.304, 13.857], [8.192, 1.866, 5.712], [4.817, 1.26, 10.743], [2.261, 3.598, 5.783], [1.617, 7.294, 9.194], [8.988, 4.465, 5.557], [10.038, 5.325, 11.332], [7.788, 5.301, 13.642], [3.944, 2.404, 25.523], [6.951, 0.679, 22.292], [2.655, 4.157, 25.892], [2.534, 8.532, 18.575], [1.279, 4.156, 24.423], [0.157, 9.406, 24.126], [7.936, 5.899, 23.932], [7.931, 9.401, 23.931], [9.413, 0.414, 21.35], [3.941, 9.404, 25.523], [1.529, 2.789, 20.033], [5.41, 5.905, 24.125], [5.095, 7.654, 25.944], [6.643, 4.101, 22.349], [2.683, 9.404, 23.94], [5.428, 7.345, 20.479], [0.536, 8.703, 19.588], [0.023, 4.227, 20.495], [6.871, 2.446, 20.265], [7.901, 7.653, 25.884], [5.381, 9.525, 20.985], [3.81, 7.646, 21.86], [1.278, 7.657, 24.424], [1.51, 7.094, 17.597], [2.65, 0.654, 25.894], [3.627, 9.661, 21.91], [0.016, 4.796, 18.425], [3.947, 5.904, 25.52], [4.214, 1.81, 21.248], [6.53, 4.156, 24.418], [9.162, 7.332, 17.33], [10.342, 7.657, 25.948], [5.097, 4.155, 25.945], [2.653, 7.657, 25.896], [1.345, 5.963, 20.258], [4.895, 3.478, 18.798], [9.19, 9.404, 25.515], [2.687, 5.908, 23.939], [0.159, 2.406, 24.126], [5.406, 9.406, 24.128], [3.918, 7.149, 19.113], [9.191, 2.405, 25.516], [5.342, 3.644, 20.718], [0.154, 9.27, 21.509], [5.093, 0.655, 25.947], [2.444, 2.458, 21.742], [7.9, 0.657, 25.88], [10.34, 0.655, 25.944], [10.312, 6.768, 18.797], [1.66, 9.904, 17.117], [7.902, 4.157, 25.893], [6.612, 7.384, 22.248], [6.523, 0.656, 24.415], [7.933, 2.413, 23.932], [7.548, 9.646, 20.964], [0.162, 5.907, 24.131], [10.344, 4.154, 25.946], [2.843, 9.81, 20.14], [1.276, 0.656, 24.422], [9.191, 5.903, 25.518], [9.07, 5.844, 20.207], [9.165, 4.09, 22.06], [6.525, 7.656, 24.414], [1.273, 7.776, 22.356], [2.474, 6.068, 21.849], [3.437, 4.526, 15.266], [3.654, 4.516, 21.391], [2.685, 2.402, 23.941], [7.831, 5.741, 21.798], [5.407, 2.406, 24.127], [8.236, 2.219, 21.688], [1.336, 4.207, 22.311], [5.072, 4.824, 10.897], [2.809, 8.811, 14.991], [9.016, 8.288, 21.487], [6.301, 5.494, 20.304], [3.4, 0.935, 15.704], [5.23, 2.289, 11.873], [2.759, 4.747, 18.167], [7.84, 2.545, 11.592], [7.811, 4.105, 18.254], [0.288, 8.053, 15.47], [7.284, 8.882, 17.239], [8.943, 9.876, 15.114], [4.372, 6.761, 14.856], [7.749, 10.492, 19.165], [1.61, 2.792, 14.882], [7.272, 2.664, 15.916], [6.943, 8.082, 19.547], [9.315, 2.753, 19.919], [5.126, 2.513, 14.572], [10.3, 0.931, 18.592], [1.716, 0.542, 22.251], [7.42, 8.349, 12.263], [7.234, 0.277, 13.172], [5.101, 0.86, 18.93]]}, "structure_after_r2SCAN": {"cell_angstrom": [10.5, 10.5, 31.0], "elements": "O O O O O O O O Si O Si O O O Si O Si O O Si O Si O O Si Si Si O O O Si O O O Si O Si O O O Si O O O O O O O O Si Si Si Si O Si O O O O Si O O Si O Si O Si O O O Si Si Hf O O Hf Hf O O O O Hf O O O O O Hf O Hf O O O O Hf O O Hf O Hf O Hf O O O O O O Hf O O O O Hf Hf Hf O Hf O O Hf O O O Hf O Hf O O O Hf Hf O O Hf O Hf O O O Hf O Hf O Ba O O O O O Ba Ba Ba Ba Ba O Ba O Ba O O O Ba Ba O Ba O Ba", "tags": "001010101101101100101000000111100101010101101000101000101111001110101011212122221212212111121121211212122211222212112122112122122122112111121211111111111111111111111111", "positions_angstrom": [[5.346, 7.885, 5.371], [6.791, 5.822, 5.772], [9.911, 10.09, 12.36], [0.037, 2.566, 6.587], [7.455, 6.582, 14.196], [3.437, 4.273, 8.006], [9.018, 4.33, 14.507], [1.665, 0.792, 5.619], [3.539, 10.374, 15.473], [9.341, 1.877, 13.513], [1.586, 2.216, 6.381], [7.283, 4.761, 9.794], [0.501, 9.278, 10.182], [2.336, 8.826, 7.118], [7.238, 10.26, 9.215], [1.782, 3.42, 9.846], [7.77, 0.373, 6.22], [4.191, 5.452, 5.748], [6.916, 4.265, 12.937], [1.474, 7.513, 7.594], [6.2, 0.703, 9.988], [8.383, 5.905, 6.041], [7.542, 0.557, 7.815], [5.347, 9.317, 7.568], [9.937, 8.491, 5.831], [5.214, 8.133, 8.682], [2.143, 9.734, 5.756], [0.274, 3.98, 11.814], [4.787, 9.815, 16.443], [4.143, 8.182, 9.818], [10.113, 10.47, 10.812], [5.153, 6.782, 7.767], [8.458, 3.424, 7.907], [2.451, 8.286, 11.623], [2.932, 2.97, 8.821], [4.036, 10.414, 11.164], [5.375, 6.476, 6.17], [10.464, 2.566, 15.828], [8.534, 5.994, 7.666], [5.076, 7.968, 12.198], [9.028, 3.075, 6.409], [8.908, 5.702, 12.215], [9.873, 5.056, 9.665], [8.937, 9.77, 5.921], [0.473, 6.758, 11.346], [9.098, 7.178, 5.295], [3.725, 9.862, 5.316], [1.899, 6.135, 6.814], [8.646, 10.34, 10.064], [8.52, 4.809, 8.777], [3.988, 8.808, 11.395], [2.922, 4.879, 6.575], [5.168, 9.394, 5.939], [10.449, 7.977, 7.286], [9.15, 2.708, 14.969], [0.84, 8.941, 5.052], [6.722, 8.67, 9.352], [0.119, 1.507, 10.638], [2.233, 2.268, 12.235], [1.167, 2.71, 11.202], [6.382, 10.398, 5.506], [2.355, 1.893, 7.768], [1.296, 7.914, 10.568], [4.108, 2.206, 9.613], [8.966, 0.263, 13.641], [8.192, 1.866, 5.712], [4.833, 1.269, 10.758], [2.261, 3.598, 5.783], [1.711, 7.248, 9.156], [8.988, 4.465, 5.557], [10.14, 5.359, 11.233], [8.026, 5.219, 13.571], [4.976, 2.494, 24.784], [7.914, 0.803, 21.548], [3.687, 4.247, 25.154], [3.462, 8.795, 17.84], [2.311, 4.246, 23.684], [1.188, 9.496, 23.388], [8.968, 5.989, 23.194], [8.963, 9.491, 23.193], [10.354, 0.377, 20.677], [4.973, 9.494, 24.785], [2.658, 2.96, 19.278], [6.442, 5.995, 23.387], [6.127, 7.744, 25.206], [7.696, 4.235, 21.604], [3.715, 9.494, 23.202], [6.342, 7.293, 19.777], [1.495, 8.72, 18.864], [1.077, 4.288, 19.709], [7.918, 2.653, 19.525], [8.933, 7.743, 25.146], [6.315, 9.571, 20.32], [4.847, 7.686, 21.206], [2.31, 7.747, 23.686], [2.6, 7.225, 16.788], [3.682, 0.744, 25.156], [4.554, 9.604, 21.219], [1.144, 4.832, 17.572], [4.978, 5.994, 24.782], [5.218, 2.239, 20.577], [7.562, 4.246, 23.679], [10.157, 7.418, 16.573], [11.373, 7.747, 25.21], [6.129, 4.245, 25.207], [3.685, 7.747, 25.158], [2.359, 6.08, 19.494], [5.982, 3.638, 18.028], [10.221, 9.494, 24.777], [3.718, 5.998, 23.201], [1.191, 2.496, 23.388], [6.437, 9.496, 23.389], [5.103, 7.589, 18.122], [10.223, 2.495, 24.778], [6.398, 3.862, 19.997], [1.098, 9.3, 20.798], [6.124, 0.745, 25.209], [3.369, 2.416, 21.017], [8.931, 0.747, 25.142], [11.372, 0.745, 25.206], [11.391, 6.832, 17.965], [2.279, 9.974, 16.455], [8.934, 4.248, 25.155], [7.616, 7.517, 21.528], [7.554, 0.746, 23.677], [8.965, 2.503, 23.194], [8.464, 9.58, 20.451], [1.194, 5.997, 23.393], [11.376, 4.244, 25.208], [3.801, 9.951, 19.426], [2.308, 0.746, 23.684], [10.223, 5.993, 24.78], [10.174, 5.908, 19.357], [10.255, 4.258, 21.301], [7.557, 7.746, 23.676], [2.387, 7.916, 21.591], [3.46, 6.174, 21.121], [4.083, 4.878, 14.094], [4.972, 5.352, 20.137], [3.716, 2.492, 23.202], [8.972, 5.955, 21.022], [6.439, 2.496, 23.389], [9.223, 2.325, 20.982], [2.553, 4.277, 21.522], [4.838, 4.861, 11.569], [3.447, 9.385, 14.208], [10.056, 8.168, 20.884], [7.506, 5.594, 19.532], [3.536, 1.466, 15.24], [5.352, 2.257, 11.872], [3.862, 4.914, 17.691], [7.862, 2.566, 11.294], [8.815, 4.27, 17.624], [1.057, 8.407, 14.726], [8.01, 8.701, 16.711], [9.5, 10.004, 14.922], [4.82, 7.183, 14.811], [8.583, 10.466, 18.639], [1.978, 3.374, 14.58], [7.835, 2.251, 15.736], [7.97, 8.044, 19.005], [10.421, 2.749, 19.274], [5.64, 2.593, 14.582], [10.85, 0.794, 17.829], [2.679, 0.563, 21.518], [7.606, 8.227, 12.115], [7.468, 0.057, 13.123], [6.204, 0.967, 18.358]]}, "run_times": ["melt and quench of 2 cells with the learned potential PET-MAD, 64 runs (168 atoms): 2,013 to 5,289 s each on 4 vCPUs (AMD EPYC, Intel Xeon).", "r²SCAN relaxation, 127 runs (168 atoms): 137 to 1,746 s each on 16 vCPUs (AMD EPYC, Intel Xeon).", "HSE06 single point, 4 runs (168 atoms): 495 to 1,125 s each on 16 vCPUs (AMD EPYC, Intel Xeon).", "r²SCAN relaxation (168 atoms): 643 s on 16 vCPUs (AMD EPYC)."]}